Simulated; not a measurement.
{"formula": "Na14Mg2Te9", "space_group": "P-3", "property": "point defect", "of": {"defect": "I on Te's site", "site": ["Te", "1a", 0, 0, 0]}, "method": {"name": "r²SCAN+rVV10 supercell at one k-point, searched from several starting structures in PBEsol, corrected for its size, and set against HSE06's band edges", "program": "VASP 6.6.1, with our DFT code for the band edges and the permittivity, and pydefect 0.10.1 for the correction"}, "notes": ["The remaining notes are on the crystal's structure and ground state.", "The gap in r²SCAN+rVV10 is typically 20 to 30% too narrow, by our tests.", "With spin–orbit coupling a gap in r²SCAN+rVV10 is usually too narrow, so it needn't be nearer the real one than the gap without."], "caution": "Some of these results are doubtful; see the notes after them.", "values": {"host_band_gap_eV": 3.03, "stable_charges": [1, 0], "transition_levels": [{"charges": "+1/0", "above_valence_band_eV": 2.95, "below_conduction_band_eV": 0.08, "kind": "shallow donor"}], "formation_energy_with_fermi_level_at_valence_band_top_eV": {"+1": -1.56, "0": 1.39}, "formation_energy_with_fermi_level_in_mid_gap_eV": -0.05, "growth_for_these_energies": {"favours_the_defect": "most", "chemical_potentials_from_elements_at_0_K_eV": {"I": -2.35, "Te": -2.13}, "in_equilibrium_with": ["the phases into which the crystal would decompose, in its place", "elemental Mg", "solid Na₂Te from the Materials Project", "solid Na₆MgTe₄ (structure by analogy)", "solid NaI from the Materials Project"]}}, "structure": {"cell": {"a": 8.786, "c": 12.303}, "sites": [["Na", "2c", 0, 0, 0.251], ["Na", "6g", 0.0241, 0.3498, 0.0891], ["Na", "6g", 0.0538, 0.682, 0.4078], ["Mg", "2d", "1/3", "2/3", 0.7422], ["Te", "1a", 0, 0, 0], ["Te", "2d", "1/3", "2/3", 0.9715], ["Te", "6g", 0.0465, 0.6938, 0.6629]], "relaxed_in": "r²SCAN+rVV10", "starting_structure": "a calculated one from the Alexandria database"}, "ground_state": {"method": "r²SCAN+rVV10", "program": "our DFT code", "energy_above_hull_meV_per_atom": 7, "magnetic_order": "none"}, "notes_on_the_results": {"notes": ["Charges from +1 to −1 were calculated, in a supercell of 75 atoms whose images lie 15.1 Å apart. There, at one mean-value k-point, away from Γ, VASP relaxed twelve defect structures with PBEsol, and then, with r²SCAN+rVV10, the best at each charge that the defect held. A relaxation stops, often at its first step in the second functional, once it is predicted to gain under 4 meV more in the first or 8 meV in the second, and that gain is counted. One that runs out of steps may have up to 50 meV left. The size correction (after Kumagai and Oba) uses a static permittivity of 6.5 to 6.7 by axis. Of three sites it is on the one that is lowest at a charge of +1, by 0.14 and 0.17 eV in PBEsol. Its other charges were started only there, and on another site its levels may differ.", "Aligned by the mean electrostatic potential, HSE06's valence-band top lies 0.27 eV below r²SCAN+rVV10's, and its conduction-band bottom 0.04 eV above r²SCAN+rVV10's, whose gap is 2.72 eV with the supercell's settings. These values leave out spin–orbit coupling, which narrows the ground state's gap by 0.23 eV. Unless it is said below, a deep level stays put while those edges move, so its depth changes by that edge's shift.", "The level (+1/0) is shallow: no deeper state of its electron was found by a search that began in PBEsol, and a hydrogen-like model with a calculated band mass of 0.25 free-electron masses binds it by roughly 0.077 eV.", "At a charge of +1, it has 8 Na at 3.24 to 3.42 Å, where Te had 8 Na at 3.09 to 3.17 Å.", "These energies put the crystal 7 meV per atom above its competing phases of other formulas, which is within the functional's error, so it is taken as level with them, which narrows the chemical potentials' range or fixes them.", "At a charge of −1 the extra electrons spread widely from each of the search's usual starting structures that settled in PBEsol, whose conduction band lies too low. So four distorted starting structures were relaxed again at a k-point where that band lies 0.46 eV higher. None gave a settled structure with those electrons localised in the gap. A DX centre isn't ruled out.", "I₂ is taken as no richer than at 1000 K and 1 bar, and all else is at 0 K. With the Fermi level less than 1.56 eV above the valence-band top its energy is below zero, so it would form until it had pushed the Fermi level back.", "Only the nearest neighbours are listed, so longer bonds may be left out. HSE06 often makes so wide a gap too narrow, by a few tenths of an eV or, in the widest, by over 2 eV, so levels may lie further from one edge or both than is given, and one just inside the true gap may be missed. The edges' error also passes into the formation energies of charged states, and of those with a shallow or localised carrier.", "The remaining notes are on the crystal's structure and ground state.", "The ground state's band edges weren't searched for again with spin–orbit coupling, so its gap with that may be too wide."], "on_the_method": {"known_error": "Twenty donors' levels were 0.15 eV from measured ones on average, but the seven deeper than 0.1 eV were 0.4 off and the worst 1.4; formation energies were 0.5 eV off for Schottky and Frenkel pairs, nearly all in halides, and a like calculation of neutral oxygen vacancies was 0.8 eV off."}}, "run_times": {"this_property": ["Our DFT code, r²SCAN single point (25 atoms, 18 k-points): 22 s on 4 vCPUs (Intel Xeon).", "Our DFT code, r²SCAN single point (25 atoms, 48 k-points): 14 s on 16 vCPUs (Intel Xeon).", "Our DFT code, r²SCAN single point with band energies, 3 runs (25 atoms): from 15 s (24 k-points, bands at 4 k-points) to 28 s (18 k-points, bands at 37 k-points) on 16 vCPUs (Intel Xeon), summing to 67 s.", "Our DFT code, HSE06 single point with band energies (25 atoms, 18 k-points, bands at 2 k-points): 3.5 min on 32 vCPUs (Intel Xeon).", "Our DFT code, r²SCAN DFPT Γ-point phonons, permittivity and Born charges with their ground state (25 atoms, 18 k-points, further k-points of its own for the field's response): 3.1 min on 16 vCPUs (Intel Xeon).", "pydefect, finite-size charge corrections, 11 runs: 2 to 3 s each on 4 vCPUs (AMD EPYC), summing to 27 s.", "Its runs, timed or not, include those on the perfect crystal, and any on an element, but not those behind its hull of competing phases."]}}